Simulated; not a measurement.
{"title": "The residual resistivity of RhSi (MnP type) with vacancies on sites of Si, 3.0 for each 100 of all its sites, which is 6% of its Si sites", "composition, at.%": {"Si": 48.5, "Rh": 51.5}, "the perfect crystal": "RhSi (MnP type), Pnma (62)", "series": ["The residual resistivity of RhSi (MnP type) with vacancies on sites of Si", "The residual resistivity of RhSi (MnP type) with defects, about 3 for each 100 of all the crystal's sites", "The residual resistivity of silicides with vacancies on sites of Si, about 3 for each 100 of all the crystal's sites"], "method": "The Kubo–Greenwood formula, summed by our own script on the levels and velocities of plane-wave PAW DFT in VASP 6.6.1, in r²SCAN, PBEsol and LDA, all on structures that PBEsol relaxed at 400 eV on 2×2×2 k-points. Each method has one self-consistent run on each cell, on 8 other inequivalent k-points, at 400 eV, with a Gaussian smearing of 0.1 eV and the PBE PAW datasets Si and Rh. The runs have no spin, and no moments were tried. A periodic cell conducts perfectly by itself, so each one's conductivity, as a mean over directions, was summed with an added scattering rate η of 0.1 to 0.5 eV (a Lorentzian's half width), and fitted to 1/(ρ + aη) + cη. The result is the cells' mean ρ, and the extrapolation is our own. The atoms are at rest, so it leaves out phonons, as well as grain boundaries, surfaces, spin–orbit coupling and localisation beyond the cell.", "structures found by": "Three supercells of different shapes each had 100 Si and 100 Rh sites. In each, 6 random Si atoms were taken out. Each cell was shaken and relaxed on the learned potential PET-MAD, and PBEsol then relaxed its atoms and its cell. The disorder is frozen in, and wasn't annealed. We didn't calculate whether the crystal would hold so much, or would hold it in this form, so a real film may instead have other defects, clusters or a second phase.", "our tests": "We compared about 680 of our results with about 3 defects for each 100 sites, in PBEsol, with the dilute limit by another method and program, which they needn't match exactly. In hosts with ample carriers, about 530 defects with no spin gave a median of 0.99 times that limit, with four fifths between 0.78 and 1.22 times, and all between 0.3 and 2.5. Another 70 weak scatterers, whose limit is under 5 µΩ·cm, gave 0.8 to 2.3 times, and 34 that were run with spin 0.2 to 1.9. In semimetals and other hosts with few carriers, 46 gave 0.1 to 3.3 times. That leaves out the cases that we call unresolved and ten whose guests lay in another place, and no larger amount was compared. The functionals share these errors, so their spread is no bound on them.", "lab check": "This method narrowly passed its lab check on crystals. r²SCAN (or PBEsol, for three with moments) was off by a factor of 1.32 on average, where our limit for passing is 1.35, against the measured residual resistivities of 21 crystals with 2 to 26% of vacancies or solutes. It gave 0.6 to 1.3 times the measured value, but 3.5 times for one nitride whose perfect crystal is unstable. It put in the right order all ten pairs that differ only in amount, and whose measured values differ by over 20%. None had interstitials or exchanged atoms, and none was of NiAl, TiN, Ru, Mo, Rh or Ir.", "doubts": ["The perfect crystal should give zero, but gives 27 µΩ·cm in r²SCAN, 32 µΩ·cm in PBEsol and 32 µΩ·cm in LDA, as the fit can take low transitions between a crystal's own bands for scattering. This value may be too high by about as much.", "Some of these results are doubtful; see the notes after them."], "the methods' range, as % of their mean": 6, "each element's rough share of the states at the Fermi level within the atoms' spheres, in r²SCAN, %": {"Si": 11, "Rh": 89}, "the first cell": {"vectors, Å": [[-5.595, 11.865, 0.013], [-11.167, -5.928, -6.382], [-5.614, -2.961, 12.815]], "atoms, Å": [["Si", -7.34, -2.22, -0.32], ["Si", -15.02, -3.66, 6.75], ["Si", -10.13, -2.21, -2.87], ["Si", -12.23, -3.69, 9.27], ["Si", -7.33, 0.77, -0.31], ["Si", -15.0, -0.66, 6.72], ["Si", -10.13, 0.76, -2.87], ["Si", -12.24, -0.69, 9.3], ["Si", -15.03, 2.11, 0.39], ["Si", -15.74, 0.7, 3.55], ["Si", -12.26, 2.18, 2.89], ["Si", -7.34, 3.83, -0.32], ["Si", -14.99, 2.11, 6.72], ["Si", -10.12, 3.72, -2.8], ["Si", -12.28, 2.22, 9.32], ["Si", -12.97, 3.59, 6.08], ["Si", -15.04, 5.18, 0.36], ["Si", -15.73, 3.67, 3.58], ["Si", -12.25, 5.17, 2.9], ["Si", -15.04, 5.15, 6.77], ["Si", -10.16, 6.66, -2.86], ["Si", -12.27, 5.14, 9.3], ["Si", -12.96, 6.66, 6.1], ["Si", -9.43, -3.7, 0.35], ["Si", -10.15, -5.21, 3.58], ["Si", -12.23, 8.16, 2.9], ["Si", -7.33, 9.55, -0.32], ["Si", -9.44, -3.69, 6.76], ["Si", -10.15, -5.22, 9.97], ["Si", -12.25, 8.15, 9.31], ["Si", -7.35, -2.19, 6.08], ["Si", -9.42, -0.72, 0.34], ["Si", -10.12, -2.21, 3.55], ["Si", -6.61, -0.72, 2.86], ["Si", -1.73, 0.73, -0.34], ["Si", -9.45, -0.7, 6.74], ["Si", -10.15, -2.2, 9.97], ["Si", -6.62, -0.71, 9.28], ["Si", -7.3, 0.79, 6.1], ["Si", -9.43, 2.26, 0.36], ["Si", -10.15, 0.75, 3.57], ["Si", -6.62, 2.27, 2.88], ["Si", -7.35, 0.87, 12.43], ["Si", -9.47, 2.22, 6.74], ["Si", -10.11, 0.8, 9.95], ["Si", -6.6, 2.28, 9.26], ["Si", -7.28, 3.71, 6.13], ["Si", -9.39, 5.29, 0.33], ["Si", -10.16, 3.69, 3.56], ["Si", -6.66, 5.23, 2.9], ["Si", -9.47, 5.16, 6.76], ["Si", -10.19, 3.73, 9.98], ["Si", -17.82, -0.78, 2.9], ["Si", -7.34, 6.66, 6.08], ["Si", -9.38, 8.05, 0.31], ["Si", -10.17, 6.67, 3.6], ["Si", -6.67, 8.13, 2.88], ["Si", -18.59, 0.71, 6.13], ["Si", -9.45, 8.16, 6.78], ["Si", -10.13, 6.66, 9.98], ["Si", -17.84, 2.21, 2.87], ["Si", -18.53, 3.75, -0.3], ["Si", -3.83, -0.76, 0.34], ["Si", -4.55, -2.2, 3.56], ["Si", -17.8, 5.18, -3.55], ["Si", -18.61, 3.56, 6.16], ["Si", -3.83, -0.62, 6.75], ["Si", -4.55, -2.26, 9.97], ["Si", -17.84, 5.21, 2.91], ["Si", -12.99, -5.05, -0.27], ["Si", -3.81, 2.27, 0.33], ["Si", -4.53, 0.81, 3.55], ["Si", -12.23, -3.68, -3.56], ["Si", -12.95, -5.21, 6.09], ["Si", -15.69, -5.15, 3.58], ["Si", -12.23, -3.67, 2.87], ["Si", -13.04, -2.22, -0.25], ["Si", -3.8, 5.34, 0.25], ["Si", -4.52, 3.73, 3.53], ["Si", -12.23, -0.68, -3.54], ["Si", -12.94, -2.11, 6.09], ["Si", -15.67, -2.17, 3.59], ["Si", -12.25, -0.74, 2.89], ["Si", -13.0, 0.61, -0.26], ["Si", -15.01, 2.25, -6.09], ["Si", -15.71, 0.72, -2.85], ["Si", -12.26, 2.22, -3.51], ["Si", -12.95, 3.67, -0.3], ["Si", -15.73, 3.71, -2.85], ["Si", -12.24, 5.16, -3.51], ["Si", -12.96, 6.67, -0.31], ["Si", -15.03, -6.76, 6.79], ["Si", -10.14, -5.2, -2.87], ["Si", -12.25, 8.12, -3.54], ["Rh", -13.97, -5.17, 8.33], ["Rh", -8.4, -0.72, -1.9], ["Rh", -11.13, -2.18, -5.11], ["Rh", -5.62, -0.74, -1.28], ["Rh", -13.93, -2.16, 8.34], ["Rh", -8.4, 2.23, -1.86], ["Rh", -16.72, -2.17, 7.75], ["Rh", -5.61, 2.25, -1.28], ["Rh", -13.93, 0.7, 1.96], ["Rh", -14.05, 2.19, 4.5], ["Rh", -16.76, 0.76, 1.35], ["Rh", -11.23, 2.25, 5.09], ["Rh", -14.02, 0.72, 8.4], ["Rh", -8.46, 5.25, -1.88], ["Rh", -16.78, 0.72, 7.74], ["Rh", -5.62, 5.16, -1.32], ["Rh", -13.97, 3.7, 1.92], ["Rh", -14.02, 5.16, 4.53], ["Rh", -16.75, 3.71, 1.33], ["Rh", -11.25, 5.17, 5.14], ["Rh", -13.99, 3.63, 8.33], ["Rh", -8.46, 8.13, -1.91], ["Rh", -16.76, 3.66, 7.72], ["Rh", -11.25, 5.24, 11.5], ["Rh", -13.98, 6.67, 1.94], ["Rh", -8.41, -3.7, 4.52], ["Rh", -11.15, -5.18, 1.32], ["Rh", -11.22, 8.18, 5.15], ["Rh", -13.99, 6.67, 8.33], ["Rh", -8.45, -3.72, 10.92], ["Rh", -11.17, -5.2, 7.72], ["Rh", -11.25, 8.14, 11.5], ["Rh", -8.35, -2.22, 1.92], ["Rh", -8.37, -0.7, 4.51], ["Rh", -11.13, -2.21, 1.3], ["Rh", -5.59, -0.69, 5.12], ["Rh", -8.37, -2.19, 8.33], ["Rh", -8.41, -0.72, 10.91], ["Rh", -11.16, -2.18, 7.71], ["Rh", -16.79, -6.67, 5.14], ["Rh", -8.36, 0.77, 1.93], ["Rh", -8.41, 2.24, 4.52], ["Rh", -11.15, 0.74, 1.3], ["Rh", -5.61, 2.27, 5.09], ["Rh", -8.34, 0.76, 8.31], ["Rh", -8.43, 2.3, 10.86], ["Rh", -11.16, 0.77, 7.76], ["Rh", -16.77, -3.71, 5.1], ["Rh", -8.37, 3.76, 1.93], ["Rh", -8.45, 5.15, 4.54], ["Rh", -11.16, 3.72, 1.32], ["Rh", -5.63, 5.19, 5.09], ["Rh", -8.39, 3.7, 8.33], ["Rh", -8.46, 5.19, 10.89], ["Rh", -11.21, 3.68, 7.7], ["Rh", -16.83, -0.68, 5.12], ["Rh", -8.45, 6.67, 2.02], ["Rh", -8.43, 8.18, 4.54], ["Rh", -11.21, 6.67, 1.34], ["Rh", -16.8, 2.22, -1.25], ["Rh", -8.39, 6.64, 8.3], ["Rh", -19.56, 2.2, 4.47], ["Rh", -11.19, 6.66, 7.73], ["Rh", -16.82, 2.2, 5.13], ["Rh", -8.39, 9.6, 1.92], ["Rh", -2.82, -0.67, 4.5], ["Rh", -5.56, -2.24, 1.3], ["Rh", -16.81, 5.22, -1.26], ["Rh", -19.55, 3.74, 1.93], ["Rh", -14.0, -6.74, 4.56], ["Rh", -5.57, -2.22, 7.72], ["Rh", -16.82, 5.16, 5.15], ["Rh", -2.79, 0.73, 1.88], ["Rh", -13.94, -3.64, -1.95], ["Rh", -5.57, 0.78, 1.3], ["Rh", -11.2, -3.69, -1.29], ["Rh", -13.9, -5.16, 1.97], ["Rh", -13.97, -3.7, 4.54], ["Rh", -5.54, 0.74, 7.75], ["Rh", -11.2, -3.71, 5.13], ["Rh", -13.93, -2.12, -4.54], ["Rh", -13.96, -0.78, -1.92], ["Rh", -5.56, 3.78, 1.29], ["Rh", -11.2, -0.75, -1.3], ["Rh", -13.88, -2.21, 1.94], ["Rh", -14.02, -0.67, 4.53], ["Rh", -16.66, -2.2, 1.39], ["Rh", -11.19, -0.79, 5.09], ["Rh", -13.98, 0.79, -4.46], ["Rh", -14.02, 2.16, -1.84], ["Rh", -5.58, 6.67, 1.34], ["Rh", -11.22, 2.2, -1.27], ["Rh", -13.93, 3.68, -4.45], ["Rh", -14.02, 5.16, -1.88], ["Rh", -5.57, 9.53, 1.33], ["Rh", -11.23, 5.19, -1.25], ["Rh", -13.92, 6.62, -4.44], ["Rh", -8.41, -3.69, -1.89], ["Rh", -11.15, -5.14, -5.06], ["Rh", -11.23, 8.14, -1.27]]}, "notes_on_the_results": {"doubts": ["The perfect crystal has few or slow carriers, which so few k-points sample poorly, so with few or weak defects the value may be off severalfold."]}, "run_times": ["relaxations with the learned potential PET-MAD, and not DFT, 4 runs (194 to 200 atoms): 19 to 24 s each on 4 vCPUs (Intel Xeon).", "PBEsol relaxation, in VASP, 4 runs (194 to 200 atoms): 1,035 to 1,819 s each on 32 vCPUs (AMD EPYC, Intel Xeon).", "r²SCAN single point with optical matrix elements, in VASP, 6 runs (194 to 200 atoms): 1,554 to 3,087 s each on 32 vCPUs (AMD EPYC, Intel Xeon).", "PBEsol single point with optical matrix elements, in VASP, 6 runs (194 to 200 atoms): 848 to 1,851 s each on 32 vCPUs (AMD EPYC, Intel Xeon).", "LDA single point with optical matrix elements, in VASP, 6 runs (194 to 200 atoms): 1,199 to 1,695 s each on 32 vCPUs (AMD EPYC, Intel Xeon)."]}